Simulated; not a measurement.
{"formula": "Ti6ZnBi2", "space_group": "P-62m", "property": "plasma frequency and Fermi velocity", "method": {"name": "r²SCAN", "program": "The DFT code and BoltzTraP2 26.3.1", "known_error": "In our tests on 28 metals, its plasma frequencies missed the measured ones by 13% in the median and were mostly too high, most of all in the magnets Fe and FeSn, at 1.7 and 2.6 times the measured."}, "notes": ["BoltzTraP2 interpolated the bands from 728 irreducible k-points. The sums over the Fermi surface are at 300 K, without spin–orbit coupling, averaged over magnetic domains. The plasma frequency is Drude's, unscreened. All electrons are taken to have one mean free path λ, which isn't calculated. Correlations that make electrons heavier are left out.", "These are the figures of the magnetic order that is given, and can change much with that order."], "caution": "The crystal's structure or ground state is in some doubt; see the notes after the results.", "values": {"plasma_frequency_eV": 1.89, "rms_fermi_velocity_1e5_m_per_s": 2.07, "resistivity_times_mean_free_path_1e-16_ohm_m2": 29.4, "lowest_plasma_frequency_eV": 1.23, "highest_plasma_frequency_eV": 2.77, "resistivity_times_mean_free_path_along_best_axis_1e-16_ohm_m2": 13.8, "resistivity_times_mean_free_path_along_worst_axis_1e-16_ohm_m2": 67.5}, "structure": {"cell": {"a": 7.249, "c": 3.726}, "sites": [["Ti", "3f", 0.3849, 0, 0], ["Ti", "3g", 0.7672, 0, 0.5], ["Zn", "1a", 0, 0, 0], ["Bi", "2d", "1/3", "2/3", 0.5]], "relaxed_in": "r²SCAN", "starting_structure": "a calculated one from the Open Quantum Materials Database"}, "ground_state": {"method": "r²SCAN", "program": "dft", "energy_above_hull_meV_per_atom": 36, "magnetic_order": "antiferromagnetic", "kind_of_order_is_decided_in_this_method": false}, "notes_on_the_results": {"notes": ["The plasma frequency is 1.23 eV in the ab plane and 2.77 along c, with a root mean square of 1.89. On their own k-mesh, these sums have 0.60 states per eV and atom at the Fermi level.", "The resistivity times λ is 67.5 × 10⁻¹⁶ Ω m² in the ab plane and 13.8 along c, with a harmonic mean of 29.4.", "The remaining notes are on the crystal's structure and ground state.", "The magnetic order is undecided, since the lowest states are too close to rank with confidence. DFT often gives a metal weak moments that the real one lacks, so this one's may not be real."]}, "run_times": {"this_property": ["r²SCAN single point with band energies, 8 runs (18 atoms, 312 k-points, spin-polarised): from 83 s (bands at 54 k-points) to 3.7 min (bands at 320 k-points) on 16 vCPUs (AMD EPYC), summing to 21 min.", "BoltzTraP2, band interpolation and Boltzmann transport, 4 runs (18 atoms, 24 bands): from 3 s (54 irreducible k-points) to 7 s (728 irreducible k-points) on 4 vCPUs (AMD EPYC), summing to 17 s.", "Together these used 5.6 vCPU-hours."]}}